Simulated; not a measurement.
{"formula": "Cs2PuTa3O12", "space_group": "R-3m", "property": "refractive index and optical absorption", "method": {"name": "r²SCAN by independent particles, moved to HSE06's gap, without excitons, local fields, phonons or spin–orbit coupling", "program": "dft", "known_error": "We have no test on magnets, and in our tests on 54 other crystals with direct gaps over 1.2 eV, it missed the refractive index measured below the gap by 3% on average."}, "notes": ["In a magnet one shift for all transitions is crude, and those within an ion's own shell, which colour many such crystals, are missing. With Pu, spin–orbit coupling could lower the edge by anything from almost nothing to about 1.2 eV, and no value from this spectrum is corrected for that. If p, d or f levels of Pu form a band edge, spin–orbit coupling mixes them, which can brighten a weak or forbidden transition, though not one that parity forbids. r²SCAN misplaces the f levels of Pu, so the transitions from or to them are unreliable.", "Spin–orbit coupling, which is left out, splits a partly filled f shell, and may change the gap and this spectrum markedly.", "The onsets share the error of HSE06's gap. We have no test on such magnets, and in our tests on four magnetic dioxides of actinides HSE06 missed the measured gap by 0.3 eV on average.", "The remaining notes are on the crystal's structure and ground state.", "A partly filled 5f shell has several states in r²SCAN, and a calculation can end in one that is up to 0.1 eV per atom above the lowest, with another gap and another ranking of the magnetic orders.", "r²SCAN puts the filled 5f levels of plutonium too high and the empty ones too low, so the real gap may be much wider than r²SCAN's, as it was by 1.5 to 2 eV in our tests of three dioxides.", "With spin–orbit coupling a gap in r²SCAN is usually too narrow, so it needn't be nearer the real one than the gap without.", "r²SCAN can choose the wrong magnetic order, or give one to a crystal that really has none."], "caution": "The crystal's structure or ground state is in some doubt; see the notes after the results.", "structure": {"cell": {"a": 7.407, "c": 18.676}, "sites": [["Cs", "6c", 0, 0, 0.3843], ["Pu", "3a", 0, 0, 0], ["Ta", "9d", 0.5, 0, 0.5], ["O", "18h", 0.1244, 0.8756, 0.1852], ["O", "18h", 0.127, 0.873, 0.9384]], "relaxed_in": "r²SCAN", "starting_structure": "a calculated one from the Alexandria database"}, "values": {"refractive_index_at_long_wavelengths": 2.17, "electronic_permittivity": 4.72, "refractive_index_at_589_nm": 2.32, "refractive_index_at_589_nm_by_polarisation": {"across c": 2.31, "along c": 2.34}, "birefringence_at_long_wavelengths": 0.006, "birefringence_at_589_nm": 0.032, "abbe_number": null, "onset_of_direct_absorption_at_1_per_μm_eV": 2.62, "onset_above_band_gap_eV": 0.25, "onset_of_direct_absorption_at_10_per_μm_eV": 3.11, "direct_absorption_at_589_nm_per_μm": 0, "efficiency_of_an_ideal_solar_cell_0.5_μm_thick_by_direct_absorption_percent": 8.8}, "ground_state": {"method": "r²SCAN", "program": "dft", "energy_above_hull_meV_per_atom": 16, "magnetic_order": "antiferromagnetic"}, "notes_on_the_results": {"notes": ["Every transition is moved up by 1.02 eV, which makes the least direct gap 2.49 eV, as in HSE06. The band gap in HSE06 is 2.37 eV, and without phonons nothing is absorbed between the two.", "The transition across r²SCAN's least direct gap is forbidden or nearly so: its Kane energy 2|p|²/m is under 0.01 eV. The first transition at that point whose mean Kane energy is 1 eV or more lies 0.62 eV higher.", "The polarisations' onsets lie close together: their spread, from where one reaches 1 per μm to where all do, is 0.02 eV.", "Up to 9 eV, the mean ε₂, smoothed by 0.1 eV, has peaks of 3.9 at 3.4 eV, 3.3 at 4.3 eV and 8.3 at 6.6 eV.", "The mean index rises by 0.1872 from 656 to 486 nm, for an Abbe number of 7.1, which doesn't count, since the crystal absorbs at or near those wavelengths.", "Sunlight (AM1.5G) offers 8.0 mA/cm² above the band gap of 2.37 eV, of which a film 500 nm thick on a mirror, with no reflection at its front, absorbs 4.6 by direct transitions. With only the radiative loss of a perfect absorber with that gap, a film's efficiency would be 8.8%.", "The remaining notes are on the crystal's structure and ground state.", "The ground state's moments on plutonium are the spins alone, without the orbital moments that spin–orbit coupling brings. The real moments on plutonium, and their order, may be quite different, or they may vanish.", "The spins lie 7.4 Å or more apart and hardly couple, so they would be paramagnetic at all but the lowest temperatures.", "The ground state's band edges weren't searched for again with spin–orbit coupling, so its gap with that may be too wide."]}, "run_times": {"this_property": ["HSE06 single point with band energies (36 atoms, 16 k-points, bands at 4 k-points, spin-polarised): 6.6 min on 32 vCPUs (Intel Xeon).", "PBEsol+U single point, 2 runs (36 atoms, 4 k-points, spin-polarised): 21 to 29 s each on 4 vCPUs (Intel Xeon).", "PBEsol+U search for the lowest filling of the orbitals (36 atoms, 4 k-points, spin-polarised, light settings): 63 s on 4 vCPUs (Intel Xeon).", "HSE06 single point (36 atoms, 16 k-points, spin-polarised): 2.9 min on 16 vCPUs (AMD EPYC).", "r²SCAN single point with independent-particle optics, 2 runs (36 atoms, 64 k-points, spin-polarised): 37 s (1 k-point for the optics, 102 empty bands) and 15 min (174 empty bands, k·p interpolation between the k-points) on 16 vCPUs.", "Together these used 8.6 vCPU-hours."]}}